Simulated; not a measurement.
{"formula": "EuV2Al20", "space_group": "Fd-3m", "property": "Mössbauer parameters", "of": {"nucleus": "151Eu"}, "method": {"name": "r²SCAN", "program": "dft", "known_error": "In our tests its isomer shifts missed 26 measured ones by 1.3 mm/s on average, of a range of 14."}, "notes": ["The parameters are for atoms at rest. Velocities are for the γ ray of 21.54 keV.", "The isomer shift is against EuF₃, from the density at the nucleus by a straight line that is fitted to the measured shifts of 26 sites. It spreads the shifts of Eu(II) about half as widely again as they are measured. For Eu(III) it has held only in oxides and a fluoride. Beside Cl and Br, r²SCAN left that ion partly divalent, and its shift 4 mm/s too low.", "In a metal, Eu that is really trivalent or of intermediate valence can come out too nearly divalent, with a shift that is several mm/s too low.", "The remaining notes are on the crystal's structure and ground state.", "r²SCAN puts Eu's filled 4f levels too high, which narrows the gap of a compound of divalent Eu or closes it, and its volume can be 5% too small. It also binds trivalent Eu too weakly, by about 0.6 eV for each Eu atom beyond its usual error, in our test against measurement.", "r²SCAN can choose the wrong magnetic order in a metal."], "caution": "The crystal's structure or ground state is in some doubt; see the notes after the results.", "values": {"sites": {"Eu": {"isomer_shift_mm_per_s": -6.6, "quadrupole_coupling_mm_per_s": 0}}}, "structure": {"origin_choice": 2, "cell": {"a": 14.432}, "sites": [["Eu", "8a", 0.125, 0.125, 0.125], ["V", "16d", 0.5, 0.5, 0.5], ["Al", "16c", 0, 0, 0], ["Al", "48f", 0.4867, 0.125, 0.125], ["Al", "96g", 0.0589, 0.0589, 0.326]], "relaxed_in": "r²SCAN", "starting_structure": "a calculated one from the Materials Project"}, "ground_state": {"method": "r²SCAN", "program": "dft", "energy_above_hull_meV_per_atom": 0, "magnetic_order": "ferromagnetic", "kind_of_order_is_decided_in_this_method": false}, "notes_on_the_results": {"notes": ["No hyperfine field is given, since in our tests at Eu and Gd its contact part was 3 to 8 times the whole measured field.", "The remaining notes are on the crystal's structure and ground state.", "The magnetic order is undecided, since the lowest states are too close to rank with confidence."]}, "run_times": {"this_property": ["r²SCAN single point with electric field gradients, 2 runs (46 atoms, spin-polarised): 32 s (4×4×4 k-mesh) and 44 s (5×5×5 k-mesh) on 16 vCPUs (AMD EPYC)."]}}